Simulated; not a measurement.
{"property": "XPS core-level shifts at a defect", "host": "4H-SiC", "formula": "SiC", "space_group": "P6_3mc", "defect": "O on a site of C next to an interstitial H", "symbol": "O_C–H_i(-1)", "charge": -1, "series": ["Core-level shifts of O in 4H-SiC", "Core-level shifts of the host's atoms around a guest on a site of C next to an interstitial H in 4H-SiC"], "method": "Every value is calculated by DFT, and not measured, in the plane-wave PAW program VASP 6.6.1. The cell has 160 sites, on a lattice from r²SCAN in our DFT code, with one mean-value k-point, a cutoff of 410 eV and the PAW files C, H, O and Si_GW. The start is the lowest state of this charge in an earlier search of many sites, shapes and spins, in r²SCAN and HSE06. Its relaxation is in the meta-GGA r²SCAN, as a closed shell. That state's bonds, charges and core levels are used to choose at most three atoms, within 5.5 Å of the defect. On that structure, r²SCAN, the screened hybrid HSE06 and the GGA PBEsol give each one's binding energy as the difference of two total energies (ΔSCF), without and with a whole core hole. Its electron leaves the cell, the valence electrons relax, and the atoms and the other core electrons are held. The hole has no spin, and there is no spin–orbit coupling. Such an energy holds a constant of the PAW file, so only its shift is given, from a reference in the same supercell. Our own code aligns each cell with the perfect one by its far atoms' core levels, and takes out the potential of a charged defect's images, as Kumagai and Oba's point charges (Phys. Rev. B 89, 195205) in the crystal's calculated static permittivity. Bader charges are from critic2, with the smooth valence density summed in the whole density's basins, so they can differ from all-electron ones. The warm-ups start from neutral atoms' density, which in a charged cell draws a harmless warning from VASP's mixer (BRMIX).", "definitions": "A positive shift is to a higher binding energy. It's that between two peaks of one sample, with one Fermi level, in the limit of few defects. A defect that moves the Fermi level also moves all the peaks together, which isn't counted. A charged defect's own potential is counted, with no screening by free carriers or by a nearby defect of the other sign. The initial-state part is from the Kohn–Sham core level in the ground state, and the screening part is the rest, which is negative where the electrons screen the hole better than at the reference. The final state is the one that an SCF with a closed shell reached, and there are no satellites, widths or intensities. Few atoms lie beside a dilute defect, so a shift doesn't show that its peak could be seen. A small v is a vacancy.", "lab_check": "This method missed its lab check, whose mark was a mean miss of 25%. On 36 shifts of a host's atom with one or two known bonds changed, r²SCAN's mean miss was 0.63 eV, or 56% of the measured shifts' mean size (59% in HSE06 and 52% in PBEsol). Of the 34 that were measured at 0.3 eV or more, it gave 33 the right sign and 1 almost no shift, but it gave the smaller shift of Si–H in silicon the wrong sign. All are lines of O, C, Si, Ge or As, so no metal's line was checked, and none was measured at a lone defect in a bulk crystal. They are of the same bond at a surface, at an interface or in a film, where its strain, screening and charge differ. Our shift was too large in 13 of the 14 where our defect was charged (mostly O–H), and too small in 15 of the 22 where it was neutral. On 6 shifts between two forms of a guest, mostly in heavily doped or implanted samples, r²SCAN's mean miss was 2.55 eV (89%), with every sign right. Most of that miss is from two shifts in SiO₂ between forms of opposite charge, which it made about 2.5 times too large.", "known_error": "In our tests in r²SCAN, a cell about twice as large moved 35 shifts at 16 charged defects by a mean 0.02 eV (1.5% of their mean size) and at most 0.08, and 12 shifts at 6 neutral ones by a mean 0.04 eV (6%) and at most 0.15, at a deep defect in silicon. A cutoff of 600 eV with harder PAW files for the light elements moved 20 shifts by a mean 0.01 eV (0.7%). Like atoms' core levels in the perfect cells differ by up to 0.04 eV, and mostly by under 0.01, so a shift of under 0.1 eV means little. Searching 61 defects again, with three times the random moves, found a lower state at 7 of their 183 stable charges (4%).", "notes": ["H has no core level.", "In our tests on a few gas molecules, the frozen core of this PAW file for Si made Si 2p shifts about 10% larger than all-electron ΔSCF's in PySCF with bonds to F or Cl, and about 20% with bonds to O."], "lines": [{"line": "O 1s", "atom": "O2", "which": "the defect's own O", "neighbours_in_r²SCAN": "2 Si at 1.63 to 1.70 Å", "Bader_charge_in_r²SCAN_e": -1.66, "against": "the line of O_C(+2) in the same crystal", "shift_eV": {"r²SCAN": -3.57, "HSE06": -3.61, "PBEsol": -3.33}, "agreement_between_methods": "The three methods agree on the sign. They span 0.28 eV, or 8% of their mean size.", "parts_in_r²SCAN_eV": {"initial_state": -4.12, "screening": 0.55}, "alignment_and_images_included_in_r²SCAN_eV": -0.99, "reference_sites_in_r²SCAN": [{"neighbours": "4 Si at 2.00 to 2.02 Å", "Bader_charge_e": -1.66}]}, {"line": "Si 2p", "atom": "Si5", "which": "the Si whose bonds the defect changes most, or one of several such, which is on or near a site of its own, 1.6 Å from the nearest part of the defect", "neighbours_in_r²SCAN": "1 H at 1.63 Å, 1 O at 1.70 Å and 3 C at 1.86 to 1.94 Å", "Bader_charge_in_r²SCAN_e": 2.84, "against": "the line of Si on the same kind of site in the perfect crystal", "shift_eV": {"r²SCAN": 0.03, "HSE06": 0.03, "PBEsol": -0.02}, "shift_from_the_mean_line_of_all_its_sites_eV": {"r²SCAN": 0.05, "HSE06": 0.05, "PBEsol": 0.0}, "agreement_between_methods": "The three methods agree that it's within 0.1 eV of zero. They span 0.05 eV.", "parts_in_r²SCAN_eV": {"initial_state": -0.01, "screening": 0.04}, "alignment_and_images_included_in_r²SCAN_eV": -0.32, "reference_sites_in_r²SCAN": [{"share": 0.5, "neighbours": "4 C at 1.88 to 1.89 Å", "Bader_charge_e": 2.74, "shift_from_the_mean_eV": -0.02}, {"is_this_atom's": true, "share": 0.5, "neighbours": "4 C at 1.89 to 1.90 Å", "Bader_charge_e": 2.73, "shift_from_the_mean_eV": 0.02}]}, {"line": "C 1s", "atom": "C9", "which": "of the C at and around the defect, the one with the largest initial-state shift, which is on or near a site of its own, 2.3 Å from the nearest part of the defect", "neighbours_in_r²SCAN": "4 Si at 1.84 to 1.89 Å", "Bader_charge_in_r²SCAN_e": -2.73, "against": "the line of C on the same kind of site in the perfect crystal", "shift_eV": {"r²SCAN": -0.69, "HSE06": -0.7, "PBEsol": -0.63}, "shift_from_the_mean_line_of_all_its_sites_eV": {"r²SCAN": -0.71, "HSE06": -0.72, "PBEsol": -0.66}, "agreement_between_methods": "The three methods agree on the sign. They span 0.07 eV, or 10% of their mean size.", "parts_in_r²SCAN_eV": {"initial_state": -0.65, "screening": -0.04}, "alignment_and_images_included_in_r²SCAN_eV": -0.31, "reference_sites_in_r²SCAN": [{"is_this_atom's": true, "share": 0.5, "neighbours": "4 Si at 1.88 to 1.90 Å", "Bader_charge_e": -2.73, "shift_from_the_mean_eV": -0.03}, {"share": 0.5, "neighbours": "4 Si at 1.89 Å", "Bader_charge_e": -2.73, "shift_from_the_mean_eV": 0.03}]}], "structure_in_r²SCAN": {"shape": "One H lies between the sites, with 2 Si at 1.62 to 1.63 Å. One O lies 0.79 Å from a 4-fold site of C, with 2 Si at 1.63 to 1.70 Å and 1 H at 2.12 Å. Those two atoms are 2.12 Å apart. The site of C that holds O is of kind 2 of 2, which has 4 Si at 1.89 Å in the perfect crystal.", "largest_force_eV_per_Å": 0.02, "triplet_above_the_closed_shell_at_this_structure_and_k_point_eV": 1.81, "nearest_and_most_shifted_atoms": {"columns": "atom, x, y and z (Å from the defect's middle), Bader charge (e), and initial-state shift (eV; C 1s, O 1s and Si 2p) from its own site in the perfect crystal, or for one of the defect's own atoms from its reference", "rows": ["H1 -0.259 -0.609 0.830 -0.76 –", "O2 0.259 0.610 -0.830 -1.66 -4.12", "Si3 -1.695 0.045 0.481 +2.22 -0.44", "Si4 -0.155 0.754 -2.397 +2.87 -0.10", "Si5 1.232 -0.177 0.321 +2.84 -0.01", "Si6 -0.278 -2.697 0.336 +2.72 -0.42", "C7 1.287 -0.038 2.251 -2.68 -0.31", "C8 -1.816 -1.797 -0.302 -2.67 -0.48", "C9 -1.846 -0.067 2.354 -2.73 -0.65", "C10 1.309 -1.924 -0.321 -2.74 -0.62", "Si11 -0.444 2.473 0.467 +1.96 -0.53", "Si12 -0.277 0.825 2.906 +2.72 -0.40", "C13 -0.273 -2.722 2.235 -2.72 -0.32", "C14 1.334 1.714 -2.905 -2.76 -0.56", "C15 2.818 0.772 -0.271 -2.71 -0.58", "C16 -0.256 -1.025 -2.880 -2.76 -0.47", "C17 -0.281 2.623 2.341 -2.76 -0.53", "C18 -3.342 0.810 -0.270 -2.71 -0.50"]}, "references": {"O_C(+2)": "One O lies on a 4-fold site of C, with 4 Si at 2.00 to 2.02 Å. The site of C that holds O is of kind 1 of 2, which has 4 Si at 1.88 to 1.90 Å in the perfect crystal."}, "primitive_cell_Å": ["3.0779 0.0000 0.0000", "-1.5390 2.6655 0.0000", "0.0000 0.0000 10.0772"], "supercell_matrix": [[0, 4, 0], [2, -1, -1], [-5, -2, 0]], "nearest_image_Å": 12.3}, "run_times": ["r²SCAN relaxation in VASP, with core levels and a triplet's single point, 2 runs (160 to 161 atoms): 726 to 815 s each on 16 vCPUs (AMD EPYC, Intel Xeon).", "r²SCAN relaxation of the perfect cell in VASP, with core levels and Bader charges (160 atoms): 369 s on 16 vCPUs (AMD EPYC).", "r²SCAN single point in VASP, and its Bader charges in critic2, 3 runs (160 to 161 atoms): 228 to 310 s each on 16 vCPUs (AMD EPYC).", "r²SCAN single points without a core hole and with each, in VASP, from a semilocal warm-up, 4 runs (160 to 161 atoms): 379 to 895 s each on 16 vCPUs (AMD EPYC).", "HSE06 single point without a core hole, in VASP, from a semilocal warm-up, 3 runs (160 to 161 atoms): 398 to 713 s each on 16 vCPUs (AMD EPYC).", "HSE06 single point with a core hole, in VASP, from a semilocal warm-up, 8 runs (160 to 161 atoms): 397 to 757 s each on 16 vCPUs (AMD EPYC).", "PBEsol single points without a core hole and with each, in VASP, from a semilocal warm-up, 4 runs (160 to 161 atoms): 113 to 579 s each on 16 vCPUs (AMD EPYC).", "PBEsol single point without a core hole, in VASP, from a semilocal warm-up (160 atoms): 72 s on 16 vCPUs (AMD EPYC)."]}